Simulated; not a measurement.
{"material": "HfO2 with Ba on 6.25% of the cation sites and Nb on 12.5% of the cation sites, stress-free", "wanted": "its permittivity, stiffness and piezoelectric constants", "series": ["Fluorite oxides with 2 Ba on cation sites and 4 Nb on cation sites, in a cell of 32 formula units, stress-free: the host changes", "HfO2 with 2 X on cation sites and 4 Nb on cation sites, in a cell of 32 formula units, stress-free: the element X changes", "HfO2 with n Ba on cation sites and 2n Nb on cation sites, in a cell of 32 formula units, stress-free: the number n changes"], "method": "Plane-wave PAW DFT in our DFT code, at 0 K, in a neutral periodic cell of 32 formula units, Hf26Nb4Ba2O64, with a smooth cutoff centred at 570 eV (510 in HSE06). Structures were searched with the learned potential PET-MAD, and relaxed on the forces of r²SCAN+rVV10. The cations are in one fixed quasi-random arrangement. The search for the tetragonal phase leans against forms in which Hf and Zr lose their eighth bond, so such a form can lie lower. The cell's edges are relaxed and its angles held, but for the monoclinic one. Values in r²SCAN, PBEsol, LDA and HSE06 are each relaxed again in that functional, on its own lattice. Gaps are between the last filled and the first empty level on four k-points that include Γ, after a search for lower electronic states. Optical permittivities and Born charges are by perturbation theory, on k-points that our DFT code refines. The ions' harmonic response, the stiffness and the Berry phases are by finite differences on the k-point (¼, ¼, ¼), and in HSE06 on those four points.", "definitions": "Permittivities are relative and at fixed strain, stiffnesses are at fixed field, and piezoelectric constants are the proper ones. All are those of one domain, with no part from moving walls, hopping defects or a change of phase. Axes 1, 2 and 3 are x, y and z, which lie along or near each cell's a, b and c. In the polar phase a is the long axis, and c points along the polarisation as counted from the fluorite structure. The tetragonal phase has a cell like the fluorite's, and its fourfold axis is that of its largest shift, which is usually a. d33f is along c, with the plane across it clamped. A mean is a third of the trace. The effective polar frequency is that at which one vibration with all the Born charges' strength would give the ions' part of the permittivity. The shifts are means along axis 3, for a field or a strain along it, and linearity is tested only there. Coordinations are Hoppe's effective ones.", "known_errors": ["Mean errors of r²SCAN+rVV10 against measurements at room temperature, with marks that were set beforehand: monoclinic and polar fluorites' static permittivity, 17% on 4 values (mark 25%); bulk yttria-stabilised zirconia's static permittivity, 21% on 4 values (mark 20%) and 44% on 1 change with doping, which misses; doped tetragonal and cubic films' static permittivity, 41% on 6 values (mark 25%), which misses; yttria-stabilised zirconia's optical permittivity, 9% on 1 value (mark 10%).", "For HfO2 and its alloys alone, the sizes were off by these amounts: static permittivity −31 to +145% (8 values).", "For ZrO2 and its alloys alone, the sizes were off by these amounts: static permittivity −11 to +27% (6 values); optical permittivity +9% (1 value).", "Laboratories differ by up to about half on these permittivities. Stiffnesses, piezoelectric constants, strained films and uncompensated vacancies weren't checked against measurements.", "Against denser k-meshes, in one or two doped cells, the semilocal permittivities, stiffnesses and e33 moved by 0.2% at most, and the shears' e by under 2%, but the one k-point splits tetragonal HfO2's two equal principal values by up to 6%.", "In 16 polar cells VASP, along our DFT code's patterns of shifts, differed on average by 2.9% in the ions' part of ε33, 3.7% in e33 and 0.6% in C33.", "In 3 doped hafnias, the standard deviation between two or three quasi-random arrangements was 0 to 2% in the monoclinic phase's mean static permittivity, 1 to 5% in the polar one's, 18 to 39% in the tetragonal one's and 7 to 43% in e33.", "In 5 doped zirconias, the standard deviation between two or three quasi-random arrangements was 0 to 1% in the monoclinic phase's mean static permittivity, 1 to 10% in the polar one's, 2 to 7% in the tetragonal one's and 3 to 32% in e33."], "doubts": ["Some of these results are doubtful; see the notes after them."], "phases": {"polar orthorhombic (Pca2₁)": {"mean_static_permittivity": {"r²SCAN+rVV10": 25.0, "r²SCAN": 26.5, "PBEsol": 26.6, "LDA": 24.4, "HSE06": 26.5}, "static_permittivity_11_22_33": {"r²SCAN+rVV10": [22.4, 27.3, 25.2], "r²SCAN": [23.2, 29.5, 26.8], "PBEsol": [23.9, 29.6, 26.2], "LDA": [22.3, 26.9, 23.9], "HSE06": [22.8, 29.7, 26.9]}, "mean_optical_permittivity": {"r²SCAN+rVV10": 4.98, "r²SCAN": 4.94, "PBEsol": 5.42, "LDA": 5.45, "HSE06": 4.59}, "e33_C_per_m2": {"r²SCAN+rVV10": -1.4, "r²SCAN": -1.54, "PBEsol": -1.43, "LDA": -1.41, "HSE06": -1.92}, "e31_C_per_m2": {"r²SCAN+rVV10": -2.29, "r²SCAN": -2.94, "PBEsol": -2.27, "LDA": -1.71, "HSE06": -3.46}, "e32_C_per_m2": {"r²SCAN+rVV10": -2.13, "r²SCAN": -2.32, "PBEsol": -2.1, "LDA": -1.88, "HSE06": -2.47}, "e15_C_per_m2": {"r²SCAN+rVV10": -0.38, "r²SCAN": -0.49, "PBEsol": -0.36, "LDA": -0.25, "HSE06": -0.56}, "e24_C_per_m2": {"r²SCAN+rVV10": 0.56, "r²SCAN": 0.49, "PBEsol": 0.59, "LDA": 0.64, "HSE06": 0.31}, "d33_pm_per_V": {"r²SCAN+rVV10": -1.3, "r²SCAN": -1.4, "PBEsol": -1.6, "LDA": -1.9, "HSE06": -3.1}, "d31_pm_per_V": {"r²SCAN+rVV10": -5.1, "r²SCAN": -8.8, "PBEsol": -5.3, "LDA": -2.7, "HSE06": -12.7}, "d32_pm_per_V": {"r²SCAN+rVV10": -3.8, "r²SCAN": -3.8, "PBEsol": -3.9, "LDA": -3.5, "HSE06": -3.4}, "d15_pm_per_V": {"r²SCAN+rVV10": -4.6, "r²SCAN": -7.0, "PBEsol": -4.8, "LDA": -2.8, "HSE06": -9.0}, "d24_pm_per_V": {"r²SCAN+rVV10": 6.2, "r²SCAN": 5.7, "PBEsol": 7.1, "LDA": 7.2, "HSE06": 3.5}, "d33f_pm_per_V": {"r²SCAN+rVV10": -4.07, "r²SCAN": -4.66, "PBEsol": -4.41, "LDA": -4.05, "HSE06": -6.07}, "C11_C22_C33_GPa": {"r²SCAN+rVV10": [330, 351, 345], "r²SCAN": [281, 341, 334], "PBEsol": [314, 333, 327], "LDA": [366, 360, 349], "HSE06": [240, 339, 319]}, "C23_C13_C12_GPa": {"r²SCAN+rVV10": [121, 99, 128], "r²SCAN": [110, 78, 104], "PBEsol": [114, 95, 123], "LDA": [130, 119, 151], "HSE06": [98, 51, 84]}, "C44_C55_C66_GPa": {"r²SCAN+rVV10": [89, 82, 112], "r²SCAN": [87, 71, 104], "PBEsol": [83, 75, 105], "LDA": [88, 87, 117], "HSE06": [88, 62, 101]}, "Hill_bulk_and_shear_moduli_GPa": {"r²SCAN+rVV10": [191, 100], "r²SCAN": [170, 95], "PBEsol": [182, 94], "LDA": [208, 102], "HSE06": [148, 92]}, "gap_eV": {"r²SCAN+rVV10": 2.76, "r²SCAN": 2.82, "PBEsol": 2.42, "LDA": 2.34, "HSE06": 4.0}, "lattice_constants_A": {"r²SCAN+rVV10": [5.271, 5.061, 5.07], "r²SCAN": [5.293, 5.076, 5.089], "PBEsol": [5.266, 5.06, 5.068], "LDA": [5.216, 5.018, 5.021], "HSE06": [5.296, 5.075, 5.091]}, "what_explains_them_in_r²SCAN+rVV10": {"volume_per_cation_site_A3": 33.81, "density_g_per_cm3": 9.685, "by_element": {"Nb": {"coordination": 6.4, "bond_A": 2.04, "bader_charge_e": 2.87, "mean_born_charge_e": 6.15, "shift_against_O_pm_per_MV_per_cm": 0.88, "shift_against_O_pm_per_percent_of_strain": -1.01}, "Hf": {"coordination": 6.6, "bond_A": 2.132, "bader_charge_e": 2.72, "mean_born_charge_e": 5.27, "shift_against_O_pm_per_MV_per_cm": 0.8, "shift_against_O_pm_per_percent_of_strain": -0.94}, "Ba": {"coordination": 6.8, "bond_A": 2.506, "bader_charge_e": 1.53, "mean_born_charge_e": 2.88, "shift_against_O_pm_per_MV_per_cm": 0.83, "shift_against_O_pm_per_percent_of_strain": -2.35}, "O": {"coordination": 3.2, "bond_A": 2.119, "bader_charge_e": -1.33, "mean_born_charge_e": -2.62}}, "largest_shear_stress_that_the_held_shape_leaves_GPa": 0.8, "anions'_mean_polar_shift_A": 0.301, "effective_polar_frequency_per_cm": 286, "ions'_part_of_the_permittivity_33": {"linear": 20.3, "between fields of ±1 MV/cm": 20.3}, "with_the_ions_clamped": {"e33_C_per_m2": 0.61, "C33_GPa": 425}, "ions'_part_of_e33_C_per_m2": {"linear": -2.01, "between strains of ±0.5%": -2.01}}}, "tetragonal (P4₂/nmc)": {"mean_static_permittivity": {"r²SCAN+rVV10": 29.7, "r²SCAN": 28.4, "PBEsol": 31.6, "LDA": 31.1}, "static_permittivity's_principal_values": {"r²SCAN+rVV10": [18.2, 32.7, 38.2], "r²SCAN": [17.5, 26.3, 41.6], "PBEsol": [19.7, 33.8, 41.3], "LDA": [19.4, 32.4, 41.4]}, "mean_optical_permittivity": {"r²SCAN+rVV10": 4.8, "r²SCAN": 4.67, "PBEsol": 5.22, "LDA": 5.28}, "gap_eV": {"r²SCAN+rVV10": 3.31, "r²SCAN": 3.43, "PBEsol": 2.95, "LDA": 2.84}, "lattice_constants_A": {"r²SCAN+rVV10": [5.323, 5.094, 5.122], "r²SCAN": [5.438, 5.075, 5.189], "PBEsol": [5.31, 5.097, 5.12], "LDA": [5.225, 5.066, 5.066]}, "share_of_Hf_and_Zr_with_eight_bonds_of_those_that_vacancies_allow": {"r²SCAN+rVV10": 0.19, "r²SCAN": 0.04, "PBEsol": 0.19, "LDA": 0.35}, "no_value": {"r²SCAN+rVV10": "It's unstable against some strain, so nothing that rests on its stiffness is given.", "HSE06": "It distorted past our own limits for counting it as that phase. It ended 0.43 Å rms from the pure tetragonal phase, with 2 atoms over 0.7 Å from its sites, and 41% of the way to the Pbcn phase."}, "what_explains_them_in_r²SCAN+rVV10": {"volume_per_cation_site_A3": 34.72, "density_g_per_cm3": 9.433, "by_element": {"Nb": {"coordination": 5.2, "bond_A": 1.96, "bader_charge_e": 2.85, "mean_born_charge_e": 6.08, "shift_against_O_pm_per_MV_per_cm": 0.94}, "Hf": {"coordination": 6.2, "bond_A": 2.121, "bader_charge_e": 2.73, "mean_born_charge_e": 5.25, "shift_against_O_pm_per_MV_per_cm": 1.31}, "Ba": {"coordination": 7.7, "bond_A": 2.556, "bader_charge_e": 1.55, "mean_born_charge_e": 2.91, "shift_against_O_pm_per_MV_per_cm": 1.28}, "O": {"coordination": 2.9, "bond_A": 2.099, "bader_charge_e": -1.34, "mean_born_charge_e": -2.61}}, "largest_shear_stress_that_the_held_shape_leaves_GPa": 2.3, "anions'_mean_tetragonal_shift_along_a_b_c_A": [0.35, 0.05, 0.02], "effective_polar_frequency_per_cm": 253, "ions'_part_of_the_permittivity_33": {"linear": 29.0, "between fields of ±1 MV/cm": 29.4}}}, "monoclinic (P2₁/c)": {"mean_static_permittivity": {"r²SCAN+rVV10": 20.4, "r²SCAN": 20.9, "PBEsol": 21.9, "LDA": 20.9, "HSE06": 21.2}, "static_permittivity's_principal_values": {"r²SCAN+rVV10": [16.2, 21.9, 23.2], "r²SCAN": [16.7, 21.6, 24.5], "PBEsol": [17.1, 24.0, 24.5], "LDA": [16.3, 22.5, 23.8], "HSE06": [16.3, 21.6, 25.6]}, "mean_optical_permittivity": {"r²SCAN+rVV10": 4.79, "r²SCAN": 4.74, "PBEsol": 5.2, "LDA": 5.25, "HSE06": 4.37}, "Hill_bulk_and_shear_moduli_GPa": {"r²SCAN+rVV10": [162, 85]}, "gap_eV": {"r²SCAN+rVV10": 2.96, "r²SCAN": 2.98, "PBEsol": 2.59, "LDA": 2.64, "HSE06": 4.38}, "lattice_constants_A": {"r²SCAN+rVV10": [5.294, 5.15, 5.196], "r²SCAN": [5.338, 5.177, 5.195], "PBEsol": [5.297, 5.152, 5.195], "LDA": [5.225, 5.097, 5.166], "HSE06": [5.417, 5.197, 5.149]}, "what_explains_them_in_r²SCAN+rVV10": {"angles_deg": [90.0, 90.0, 98.4], "volume_per_cation_site_A3": 35.04, "density_g_per_cm3": 9.347, "by_element": {"Nb": {"coordination": 6.2, "bond_A": 2.029, "bader_charge_e": 2.86, "mean_born_charge_e": 6.07, "shift_against_O_pm_per_MV_per_cm": 0.63}, "Hf": {"coordination": 6.6, "bond_A": 2.126, "bader_charge_e": 2.72, "mean_born_charge_e": 5.23, "shift_against_O_pm_per_MV_per_cm": 0.63}, "Ba": {"coordination": 6.7, "bond_A": 2.492, "bader_charge_e": 1.54, "mean_born_charge_e": 2.91, "shift_against_O_pm_per_MV_per_cm": 0.71}, "O": {"coordination": 3.2, "bond_A": 2.114, "bader_charge_e": -1.33, "mean_born_charge_e": -2.59}}, "largest_shear_stress_that_the_held_shape_leaves_GPa": 1.8, "effective_polar_frequency_per_cm": 319, "ions'_part_of_the_permittivity_33": {"linear": 17.1, "between fields of ±1 MV/cm": 17.1}}}}, "changes": {"from": "HfO2, stress-free", "the polar phase's mean static permittivity": {"r²SCAN+rVV10": 4.1, "r²SCAN": 4.9, "PBEsol": 4.3, "LDA": 3.3, "HSE06": 5.7, "methods_agree_on_the_sign": "yes"}, "the polar phase's e33, in C/m²": {"r²SCAN+rVV10": 0.0, "r²SCAN": -0.27, "PBEsol": -0.09, "LDA": 0.06, "HSE06": -0.62, "methods_agree_on_the_sign": "no"}, "the polar phase's d33 with its plane clamped, in pm/V": {"r²SCAN+rVV10": -0.65, "r²SCAN": -1.56, "PBEsol": -0.99, "LDA": -0.41, "HSE06": -2.96, "methods_agree_on_the_sign": "yes"}, "the tetragonal phase's mean static permittivity": {"r²SCAN+rVV10": -49.9, "r²SCAN": -93.7, "PBEsol": -53.8, "LDA": -25.1, "methods_agree_on_the_sign": "yes"}, "the monoclinic phase's mean static permittivity": {"r²SCAN+rVV10": 3.1, "r²SCAN": 3.3, "PBEsol": 3.7, "LDA": 3.4, "HSE06": 4.2, "methods_agree_on_the_sign": "yes"}}, "r²SCAN+rVV10_structure_of_the_polar_phase": {"cell_A": [[10.542, 0.0, 0.0], [0.0, 10.122, 0.0], [0.0, 0.0, 10.141]], "fractional_positions": {"Nb": "0.9885 0.9907 0.9971; 0.4802 0.4888 0.4974; 0.5235 0.2557 0.2499; 0.2686 0.4810 0.7607", "Hf": "0.9837 0.9947 0.5010; 0.0143 0.7618 0.7468; 0.0218 0.7578 0.2499; 0.9879 0.4937 0.0019; 0.9836 0.4940 0.4974; 0.0141 0.2617 0.7519; 0.0129 0.2617 0.2533; 0.7623 0.9816 0.7510; 0.7680 0.9921 0.2465; 0.7389 0.7677 0.9963; 0.7353 0.7640 0.4903; 0.7710 0.4948 0.2444; 0.7403 0.2547 0.9921; 0.7371 0.2569 0.5013; 0.4821 0.9934 0.0016; 0.4871 0.9897 0.5007; 0.5196 0.7575 0.2457; 0.4846 0.4796 0.0062; 0.5140 0.2516 0.7438; 0.2629 0.9997 0.7457; 0.2667 0.9930 0.2514; 0.2371 0.7592 0.0045; 0.2343 0.7629 0.5012; 0.2670 0.4921 0.2501; 0.2304 0.2520 0.0045; 0.2323 0.2608 0.5012", "Ba": "0.7496 0.5066 0.7560; 0.5002 0.7484 0.7580", "O": "0.8800 0.8713 0.8849; 0.8846 0.8559 0.6237; 0.8691 0.8569 0.3703; 0.8950 0.8643 0.1233; 0.9654 0.5979 0.8321; 0.8262 0.5984 0.5316; 0.9446 0.5851 0.3037; 0.8192 0.5907 0.0599; 0.8868 0.3419 0.8869; 0.8919 0.3501 0.6154; 0.8645 0.3573 0.3722; 0.8856 0.3559 0.1274; 0.9398 0.0871 0.8256; 0.8209 0.0908 0.5674; 0.9332 0.0927 0.3206; 0.8187 0.0850 0.0660; 0.6289 0.9331 0.8926; 0.6361 0.9022 0.6113; 0.6160 0.8970 0.3687; 0.6339 0.8917 0.1288; 0.7260 0.7300 0.8080; 0.5741 0.6419 0.5293; 0.6907 0.6680 0.2979; 0.5670 0.6578 0.0476; 0.5978 0.3614 0.8908; 0.6099 0.3886 0.6018; 0.6100 0.3920 0.3641; 0.6396 0.3914 0.1250; 0.6948 0.1670 0.8033; 0.5706 0.1559 0.5653; 0.6854 0.1633 0.3167; 0.5693 0.1586 0.0854; 0.3450 0.8827 0.8887; 0.3661 0.8715 0.6110; 0.3710 0.8589 0.3690; 0.3848 0.8513 0.1245; 0.4378 0.5335 0.8139; 0.3274 0.5896 0.5694; 0.4376 0.5840 0.3153; 0.3185 0.5842 0.0690; 0.3530 0.3374 0.8785; 0.3767 0.3591 0.6267; 0.3690 0.3574 0.3782; 0.3907 0.3480 0.1343; 0.4348 0.0912 0.8201; 0.3239 0.1039 0.5733; 0.4384 0.1028 0.3180; 0.3169 0.0930 0.0785; 0.1105 0.8865 0.8806; 0.1292 0.8985 0.6276; 0.1198 0.8947 0.3765; 0.1361 0.9004 0.1245; 0.2129 0.6547 0.8139; 0.0736 0.6606 0.5700; 0.1906 0.6619 0.3196; 0.0750 0.6614 0.0744; 0.1259 0.4000 0.8750; 0.1398 0.3973 0.6305; 0.1175 0.3950 0.3758; 0.1364 0.3885 0.1268; 0.1770 0.1573 0.8275; 0.0717 0.1588 0.5721; 0.1840 0.1601 0.3200; 0.0591 0.1531 0.0691"}}, "notes_on_the_results": {"doubts": ["In every method the tetragonal cell has distorted with the cell's own period, and only 4 to 35% of the Hf and Zr that could have eight bonds keep them. That can halve its permittivity.", "In r²SCAN+rVV10 the tetragonal cell would deform if it were wholly free, so its permittivity is only that of a held cell. The other methods weren't tested for that."]}, "run_times": ["one phase's search with PET-MAD, and its r²SCAN+rVV10 relaxations in our DFT code, 6 runs (96 atoms): 193 to 1,557 s each on 8 vCPUs (AMD EPYC, Intel Xeon).", "r²SCAN+rVV10 relaxations and responses to fields and strains, for 3 phases, in our DFT code (96 atoms): 3,185 s on 16 vCPUs (AMD EPYC).", "the phases relaxed again in r²SCAN, in our DFT code, with steps from PET-MAD (96 atoms): 321 s on 8 vCPUs (Intel Xeon).", "r²SCAN relaxations and responses to fields and strains, for 3 phases, in our DFT code (96 atoms): 2,729 s on 16 vCPUs (AMD EPYC).", "the phases relaxed again in PBEsol, in our DFT code, with steps from PET-MAD (96 atoms): 441 s on 8 vCPUs (Intel Xeon).", "PBEsol relaxations and responses to fields and strains, for 3 phases, in our DFT code (96 atoms): 2,502 s on 16 vCPUs (Intel Xeon).", "the phases relaxed again in LDA, in our DFT code, with steps from PET-MAD (96 atoms): 433 s on 8 vCPUs (Intel Xeon).", "LDA relaxations and responses to fields and strains, for 3 phases, in our DFT code (96 atoms): 1,746 s on 16 vCPUs (Intel Xeon).", "HSE06 relaxations and responses to fields and strains, for 3 phases, in our DFT code (96 atoms): 588 s on one H100."]}